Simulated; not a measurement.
{"series": "Films of Pt2Si (space group I4/mmm) with diffuse faces", "what_changes": "the face and the current's direction", "about": "These values are gathered from the members' own records, and the series may have further members that aren't given here. A pair of members is compared in the methods that have both. The methods disagree on it if two put it in opposite orders, each by more than any stated margin, and it's otherwise too close to tell if one is within that margin. Signs are counted likewise. A percentage is null where the mean size is within the margin. Agreement between methods doesn't show that they're right.", "quantities": [{"quantity": "the resistivity at 10 nm and 295 K, in µΩ cm", "methods_and_checks": ["Plane-wave PAW DFT, on perfect crystals, each at its functional's own 0 K lattice. Each film or square line is a flawless single crystal at 295 K, with the bulk's bands, and with walls that are assumed to scatter every electron diffusely. Grain boundaries, liners, surface states and confinement are left out, so the narrowest widths only show that model's limit. It's solved in the relaxation-time approximation, in which each state takes the transport time of the nearest patch of the Fermi surface in the bulk's full Boltzmann solution for scattering by phonons. A mean is over 192 evenly spread orientations, as for long grains in series. This model passed its lab check on elemental metals' films. With diffuse faces the main method differed from 16 measured rises in resistivity of thin single-crystal films, of 6 elemental metals and nearly all from one laboratory, by 39% on average (12 too low), where our limit for passing is 50%, and gave about half of the one magnet's. It differed from 12 less certain values by a factor of 1.5 on average. An earlier study of this model missed a stricter limit on more films. Lines are unchecked. No compound has a firm check. The indices count a conventional cell whose a, b and c are 3.94, 3.94 and 5.96 Å."], "members": [{"member": "(001), with the current along [100]", "r²SCAN": 17.6, "PBEsol": 17.6, "RPBE": 18.6, "r²SCAN with spin–orbit coupling": 18.6}, {"member": "(001), with the current at right angles to [100]", "r²SCAN": 17.6, "PBEsol": 17.6, "RPBE": 18.6, "r²SCAN with spin–orbit coupling": 18.6}, {"member": "(100), with the current along [010]", "r²SCAN": 11.6, "PBEsol": 11.8, "RPBE": 12.2, "r²SCAN with spin–orbit coupling": 13.4}, {"member": "(100), with the current at right angles to [010]", "r²SCAN": 6.07, "PBEsol": 5.98, "RPBE": 6.51, "r²SCAN with spin–orbit coupling": 7.63}, {"member": "(110), with the current along [1-11]", "r²SCAN": 11.7, "PBEsol": 11.6, "RPBE": 12.3, "r²SCAN with spin–orbit coupling": 13.1}, {"member": "(110), with the current at right angles to [1-11]", "r²SCAN": 12.3, "PBEsol": 12.2, "RPBE": 13.0, "r²SCAN with spin–orbit coupling": 13.7}, {"member": "(101), with the current along [010]", "r²SCAN": 12.5, "PBEsol": 12.7, "RPBE": 13.3, "r²SCAN with spin–orbit coupling": 14.0}, {"member": "(101), with the current at right angles to [010]", "r²SCAN": 9.18, "PBEsol": 9.23, "RPBE": 9.67, "r²SCAN with spin–orbit coupling": 10.7}, {"member": "(111), with the current along [1-10]", "r²SCAN": 13.8, "PBEsol": 13.9, "RPBE": 14.8, "r²SCAN with spin–orbit coupling": 15.3}, {"member": "(111), with the current at right angles to [1-10]", "r²SCAN": 7.28, "PBEsol": 7.28, "RPBE": 7.72, "r²SCAN with spin–orbit coupling": 8.82}], "agreement": {"margin": 0.1, "all methods": {"on_each_member's_sign": {"agree": 10, "disagree": 0}, "on_each_pair's_order": {"agree": 43, "disagree": 0, "too_close_to_tell": 2}}, "PBEsol against r²SCAN": {"on_each_member's_sign": {"agree": 10, "disagree": 0}, "on_each_pair's_order": {"agree": 43, "disagree": 0, "too_close_to_tell": 2}, "mean_difference": 0.026, "mean_absolute_difference_as_percent_of_the_mean_size": 0.7, "mean_absolute_difference_in_changes_between_members_as_percent_of_their_mean_size": 2.9}, "RPBE against r²SCAN": {"on_each_member's_sign": {"agree": 10, "disagree": 0}, "on_each_pair's_order": {"agree": 43, "disagree": 0, "too_close_to_tell": 2}, "mean_difference": 0.707, "mean_absolute_difference_as_percent_of_the_mean_size": 5.9, "mean_absolute_difference_in_changes_between_members_as_percent_of_their_mean_size": 6.0}, "r²SCAN with spin–orbit coupling against r²SCAN": {"on_each_member's_sign": {"agree": 10, "disagree": 0}, "on_each_pair's_order": {"agree": 43, "disagree": 0, "too_close_to_tell": 2}, "mean_difference": 1.42, "mean_absolute_difference_as_percent_of_the_mean_size": 11.9, "mean_absolute_difference_in_changes_between_members_as_percent_of_their_mean_size": 6.0}}}]}